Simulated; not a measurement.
{"formula": "HgIr(PO4)2", "space_group": "C2/m", "property": "magnetic ground state among collinear orders", "method": {"name": "r²SCAN", "program": "The DFT code, and the DFT code for spin–orbit coupling, in r²SCAN's locally collinear form", "known_error": "On oxides and halides that come out as metals without a U in our tests, it told rightly whether a magnet has a net moment or is an antiferromagnet in 25 of 44, and gave moments to 32 of 38 that have no magnetic order. Its competing phases and elements may have used any of our builds. Put on one zero, their energies agreed within 0.13 meV per atom in nine of ten, but about one magnetic run in fifty ended in another state."}, "notes": ["The moments are spins alone, and a site's is that within a sphere whose radius is about 0.4 of its atom's shortest bond. That holds only a third to three quarters of a 4d or 5d ion's spin.", "A label such as O1 counts that element's sites, in the structure's order.", "The values with spin–orbit coupling rest on a further run, with no atom moved and the spins started along c. All the others leave it out.", "The ground state's two gaps alone don't show whether spin–orbit coupling has inverted the bands.", "Without a U, r²SCAN can turn an insulating oxide or halide with moments into a metal.", "The magnetic orders were compared without spin–orbit coupling, which is strong on Ir, and can change which is lowest.", "r²SCAN can give a metal moments that are too large, or that the real one lacks, and can choose the wrong order."], "caution": "Some of these results are doubtful; see the notes after them.", "values": {"magnetic_order": "ferromagnetic", "kind_of_order_is_decided_in_this_method": false, "net_moment_μB_per_formula_unit": 1.0, "magnetisation_T": 0.075, "site_moments_μB": {"Ir": 0.42, "O1": 0.05, "O3": 0.05}, "spin_polarisation_at_fermi_level_percent": -99, "whole_band_gap_of_the_insulating_spin_eV": 2.17, "with_spin_orbit": {"sizes_of_spin_moments_μB": {"Ir": 0.35}, "net_spin_moment_μB_per_formula_unit": 0.79}, "without_it_on_the_same_k_points": {"sizes_of_spin_moments_μB": {"Ir": 0.43}, "net_spin_moment_μB_per_formula_unit": 1.0}, "list_of_orders": [{"order": "spins opposed in none of the Ir–Ir pairs at 4.84 Å, none at 5.25 Å and all at 7.37 Å", "energy_meV_per_magnetic_atom": -0.4}, {"order": "parallel spins", "energy_meV_per_magnetic_atom": 0}, {"order": "spins opposed in half of the Ir–Ir pairs at 4.84 Å, none at 5.25 Å and all at 7.37 Å", "energy_meV_per_magnetic_atom": 8.2}, {"order": "spins opposed in all of the Ir–Ir pairs at 4.84 Å, none at 5.25 Å and all at 7.37 Å", "energy_meV_per_magnetic_atom": 17.4}]}, "structure": {"cell": {"a": 8.133, "b": 5.247, "c": 7.37, "beta": 96.37}, "sites": [["Hg", "2a", 0, 0, 0], ["Ir", "2c", 0, 0, 0.5], ["P", "4i", 0.3371, 0, 0.2939], ["O", "4i", 0.2351, 0, 0.4547], ["O", "4i", 0.2452, 0, 0.102], ["O", "8j", 0.0485, 0.2611, 0.6951]], "relaxed_in": "r²SCAN", "starting_structure": "a calculated one from the Alexandria database"}, "ground_state": {"method": "r²SCAN", "program": "The DFT code, and the DFT code for spin–orbit coupling, in r²SCAN's locally collinear form", "energy_above_hull_meV_per_atom": 28}, "notes_on_the_results": {"notes": ["By their coarse meshes of k-points, the list's energies can be several meV off.", "The polarisation is averaged over about 0.1 eV, and is negative since it favours the minority spin.", "The magnetic order is undecided, since the lowest states are too close to rank with confidence. One of them has opposed spins and no net moment, and the values are for another.", "This is the lowest state found from eight collinear starts. The list's distances and energies, per Ir, are from rougher runs with fewer k-points, on the structure relaxed from parallel spins. The differences below zero are too small for those runs to tell, and the lowest had no final run. The list leaves out further states, from +17.8 up.", "The ground state's Fermi level lies about 0.4 eV below a gap of about 1.6 eV, with 1 hole between them for every 12 atoms. It is a half-metal, with its gap in the majority spin.", "The run with the coupling has a gap of 0.13 eV, and the ground state has none without it, where one under 0.05 eV counts as none. The spins' common axis was held where it started, and another may be lower in energy. The DFT code warned that the run with the coupling may be on a saddle point, so there may be a lower state.", "With spin–orbit coupling, Ir's spin density can point many ways within each atom, and r²SCAN has no unique form for that. The run with it takes the locally collinear form, which follows the spin's direction at each point. The gap and Ir's spin can depend strongly on that choice, and on the code. The projected form, which is the DFT code's default and takes only the spin along one axis, tends to give narrower gaps, and the multicollinear form wider ones. None is known to be the most accurate.", "The integral of the spin density's size, whatever its direction, is 1.04 μB per formula unit with the coupling and 1.06 without it."]}}